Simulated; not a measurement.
{"material": "ZrO2 with Ge on 12.5% of the cation sites, with the dopants in quasi-random arrangement 3, stress-free", "series": ["ZrO2 with 4 Ge on cation sites, in a cell of 32 formula units, stress-free: the dopants' arrangement changes", "ZrO2 with 4 X on cation sites, in a cell of 32 formula units, with the dopants in quasi-random arrangement 3, stress-free: the element X changes", "ZrO2 with n Ge on cation sites, in a cell of 32 formula units, with the dopants in quasi-random arrangement 3, stress-free: the number n changes"], "method": "Plane-wave PAW DFT in our DFT code, with static nuclei, in a neutral periodic cell of 32 formula units, Zr28Ge4O64. Structures were searched with the learned potential PET-MAD, which also proposed the steps, and relaxed on r²SCAN+rVV10's forces at the k-point (¼, ¼, ¼). Values in r²SCAN, PBEsol and LDA are each relaxed again in that functional, on its own lattice, and HSE06's are single points on the r²SCAN+rVV10 structures. Energies, gaps and charges are taken on four k-points that include Γ, after a search for lower electronic states, which also tries spin in the main method, and in the others if the gap is narrow. A gap is between the last filled and the first empty level there, a defect's included. The smooth cutoff is centred at 570 eV, or 510 eV in HSE06. The cell's edges are free and its angles held, but for the monoclinic phase's own. The polar phase's long axis is a, its polar and spacer layers alternate along b, and its polar axis is c. Space groups are those of the pure oxides. Each phase was tested for a plateau by relaxing its atoms further, towards 0.001 eV/Å, and then its cell if they moved, and any fall of over 0.5 meV per formula unit was kept. The cations are in one fixed quasi-random arrangement. Coordinations are Hoppe's effective ones, with their weighted bond lengths. The search for the tetragonal phase leans against forms in which Hf and Zr lose their eighth bond, and of two searches for a sevenfold phase, one that keeps it whole is preferred to one that half collapses. Two cells' levels are lined up by the mean electrostatic potential at their O atoms. There is no vibrational, surface or interface energy.", "known_errors": ["The checks against measurements give mean differences, for r²SCAN+rVV10 unless another method is named. Our marks were set beforehand. A value's is in brackets, and changes between compositions or stresses have to be within 50% of their size, with 80% going the right way.", "The polar phase's lattice constants, against measured ones of HfO2 with Ce, Y or Zr and of ZrO2: 0.6% off on 16 values (mark 1%). This met our marks.", "The HSE06 gap, against a film of Hf0.5Zr0.5O2: 6% too high on 1 value (mark 10%). This met our marks.", "The tetragonal phase's energy over the monoclinic's at 0 K, against the heats of that change in hot HfO2 and ZrO2: 28% too high on 2 values (mark 30%); the change is 98% off. This missed our marks.", "Whether the dopants with which one lab found a high remanent polarisation (Y, La, Sr, Ba, Nd, Sm and Er) favour polar over monoclinic HfO2, at 6.25%, more than those with a low one (Al, Ga, In, Mg, Co and Ni): 42 of 42 pairs go the right way. This met our marks. The order within either group wasn't tested.", "Which way HfO2's phases move with more Y, Sr, Ba, Mg or Ce, against experiment: 5 of 6 go the right way. This met our marks. The wrong one is Mg's.", "Other dopants weren't checked, nor the effects of vacancies or strain.", "VASP's r²SCAN+rVV10 differs by 6% on 23 energies (of 36 meV per formula unit on average).", "In undoped crystals, on 33 energies (of 47 meV per formula unit on average), the differences from the RPA are 6% for r²SCAN+rVV10, 33% for r²SCAN, 13% for PBEsol, 35% for LDA and 50% for HSE06.", "A doped cell's stress-free phases are searched twice, the second time harder. So a lower form may remain.", "Another quasi-random arrangement of the dopants changed 84 energies between phases by 24% on average, and 28 meV per formula unit at most."], "doubts": ["Some of these results are doubtful; see the notes after them."], "energy_over_the_monoclinic_phase_meV_per_formula_unit": {"antipolar orthorhombic (Pbca)": {"r²SCAN+rVV10": 68.2, "r²SCAN": 89.3, "PBEsol": 79.9, "LDA": 62.3, "HSE06": 107.1, "methods_agree_on_the_sign": "yes"}, "tetragonal (P4₂/nmc)": {"r²SCAN+rVV10": -21.8, "r²SCAN": -5.3, "PBEsol": -0.7, "LDA": -23.3, "HSE06": 8.3, "methods_agree_on_the_sign": "no"}}, "lowest_of_these": {"r²SCAN+rVV10": "tetragonal", "r²SCAN": "tetragonal", "PBEsol": "tetragonal or monoclinic (within 2 meV)", "LDA": "tetragonal", "HSE06": "monoclinic"}, "phases": {"polar orthorhombic (Pca2₁)": {"search": "PET-MAD relaxed 27 starts, of which 0 kept this phase, and r²SCAN+rVV10 refined 2.", "not_found": "In r²SCAN+rVV10 it relaxed to a structure nearer to the tetragonal phase. It ended 0.26 Å rms from the pure tetragonal phase, with 0 atoms over 0.7 Å from its sites, and 17% of the way to the Pbcn phase. That end lies at -21.8 meV per formula unit from the monoclinic phase."}, "monoclinic (P2₁/c)": {"search": "PET-MAD relaxed 51 starts, of which 51 kept this phase, and r²SCAN+rVV10 refined 3.", "r²SCAN+rVV10": {"a_b_c_A": [5.378, 5.093, 5.101], "angles_deg": [90.0, 90.0, 97.9], "volume_per_cation_site_A3": 34.6, "by_element": {"Ge": {"coordination": 5.1, "bond_A": 1.892, "bader_charge_e": 2.51}, "Zr": {"coordination": 6.3, "bond_A": 2.122, "bader_charge_e": 2.68}, "O": {"coordination": 3.0, "bond_A": 2.085, "bader_charge_e": -1.33}}}, "r²SCAN": {"a_b_c_A": [5.396, 5.107, 5.115], "angles_deg": [90.0, 90.0, 98.0]}, "PBEsol": {"a_b_c_A": [5.356, 5.088, 5.113], "angles_deg": [90.0, 90.0, 98.4]}, "LDA": {"a_b_c_A": [5.303, 5.048, 5.076], "angles_deg": [90.0, 90.0, 98.3]}, "gap_eV": {"r²SCAN+rVV10": 3.93, "r²SCAN": 3.93, "PBEsol": 3.21, "LDA": 3.2, "HSE06": 5.03}}, "antipolar orthorhombic (Pbca)": {"search": "PET-MAD relaxed 51 starts, of which 51 kept this phase, and r²SCAN+rVV10 refined 2.", "r²SCAN+rVV10": {"a_b_c_A": [5.213, 5.005, 5.07], "volume_per_cation_site_A3": 33.07, "by_element": {"Ge": {"coordination": 5.2, "bond_A": 1.9, "bader_charge_e": 2.5}, "Zr": {"coordination": 6.7, "bond_A": 2.144, "bader_charge_e": 2.69}, "O": {"coordination": 3.2, "bond_A": 2.101, "bader_charge_e": -1.33}}}, "r²SCAN": {"a_b_c_A": [5.224, 5.02, 5.086]}, "PBEsol": {"a_b_c_A": [5.205, 4.996, 5.059]}, "LDA": {"a_b_c_A": [5.165, 4.959, 5.017]}, "gap_eV": {"r²SCAN+rVV10": 3.61, "r²SCAN": 3.63, "PBEsol": 2.97, "LDA": 3.01, "HSE06": 4.73}}, "tetragonal (P4₂/nmc)": {"search": "PET-MAD relaxed 59 starts, of which 59 kept this phase, and r²SCAN+rVV10 refined 5.", "r²SCAN+rVV10": {"a_b_c_A": [5.242, 5.041, 5.048], "volume_per_cation_site_A3": 33.35, "by_element": {"Ge": {"coordination": 4.9, "bond_A": 1.856, "bader_charge_e": 2.52}, "Zr": {"coordination": 6.3, "bond_A": 2.134, "bader_charge_e": 2.69}, "O": {"coordination": 2.9, "bond_A": 2.078, "bader_charge_e": -1.34}}, "rms_shift_from_the_pure_phase_A": 0.26, "share_of_Hf_and_Zr_with_eight_bonds_of_those_that_vacancies_allow": 0.71}, "r²SCAN": {"a_b_c_A": [5.269, 5.052, 5.059]}, "PBEsol": {"a_b_c_A": [5.222, 5.035, 5.04]}, "LDA": {"a_b_c_A": [5.158, 4.998, 5.005]}, "gap_eV": {"r²SCAN+rVV10": 4.18, "r²SCAN": 4.22, "PBEsol": 3.54, "LDA": 3.54, "HSE06": 5.31}}, "non-polar orthorhombic (Pbcn)": {"search": "PET-MAD relaxed 27 starts, of which 0 kept this phase, and r²SCAN+rVV10 refined 2.", "not_found": "In r²SCAN+rVV10 it relaxed to a structure nearer to the tetragonal phase. It ended 0.26 Å rms from the pure tetragonal phase, with 0 atoms over 0.7 Å from its sites, and 17% of the way to the Pbcn phase. That end lies at -21.8 meV per formula unit from the monoclinic phase."}}, "r²SCAN+rVV10_structure_of_the_polar_start's_end": {"cell_A": [[10.484, 0.0, 0.0], [0.0, 10.082, 0.0], [0.0, 0.0, 10.098]], "fractional_positions": {"Ge": "0.0208 0.0060 0.0259; 0.2701 0.2516 0.5151; 0.2235 0.4906 0.2810; 0.7487 0.0096 0.7684", "Zr": "0.0054 0.0114 0.5192; 0.9868 0.2396 0.2608; 0.9956 0.2482 0.7729; 0.0046 0.4946 0.0238; 0.9889 0.5031 0.5285; 0.9956 0.7529 0.2790; 0.0099 0.7660 0.7850; 0.2430 0.9995 0.2692; 0.2510 0.0016 0.7617; 0.2619 0.2664 0.0411; 0.2361 0.4952 0.7703; 0.2592 0.7429 0.0209; 0.2550 0.7280 0.5032; 0.4897 0.0091 0.0160; 0.4953 0.9903 0.5194; 0.5101 0.2591 0.2691; 0.4856 0.2548 0.7736; 0.5142 0.5179 0.0086; 0.5092 0.4920 0.5081; 0.5101 0.7511 0.2607; 0.4845 0.7418 0.7529; 0.7419 0.9997 0.2668; 0.7402 0.2537 0.0065; 0.7468 0.2475 0.5232; 0.7594 0.5045 0.2655; 0.7589 0.5185 0.7742; 0.7554 0.7736 0.0137; 0.7525 0.7597 0.5317", "O": "0.1453 0.1239 0.1247; 0.0864 0.1017 0.3633; 0.1643 0.1476 0.6249; 0.0767 0.0935 0.8779; 0.1036 0.3811 0.1680; 0.1694 0.3601 0.4141; 0.0785 0.4017 0.6728; 0.1445 0.3619 0.9096; 0.1721 0.6183 0.1555; 0.1006 0.6029 0.3900; 0.1484 0.6395 0.6482; 0.1045 0.6169 0.9006; 0.0912 0.8816 0.1381; 0.1503 0.8559 0.3870; 0.0935 0.8984 0.6534; 0.1707 0.8570 0.8822; 0.3956 0.1355 0.1592; 0.3277 0.1042 0.4248; 0.4156 0.0980 0.6695; 0.3325 0.1273 0.9075; 0.3441 0.3929 0.1830; 0.4145 0.3342 0.4293; 0.3260 0.3466 0.6602; 0.3952 0.3805 0.9107; 0.4199 0.6503 0.1186; 0.3437 0.5898 0.3759; 0.3939 0.6048 0.6298; 0.3537 0.6258 0.8802; 0.3445 0.8895 0.1334; 0.3990 0.8593 0.3873; 0.3416 0.8592 0.6358; 0.4141 0.8813 0.8820; 0.6507 0.1343 0.1502; 0.5918 0.1220 0.3999; 0.6623 0.0994 0.6472; 0.5801 0.1556 0.9147; 0.5984 0.3819 0.1347; 0.6571 0.3731 0.3857; 0.5881 0.3491 0.6315; 0.6474 0.3955 0.8857; 0.6671 0.6284 0.1331; 0.5992 0.6178 0.3802; 0.6477 0.6085 0.6339; 0.6099 0.6526 0.8869; 0.5993 0.8816 0.1335; 0.6496 0.8717 0.3906; 0.5931 0.8524 0.6309; 0.6686 0.9168 0.8919; 0.9021 0.1049 0.1143; 0.8415 0.1313 0.3757; 0.9124 0.1546 0.6152; 0.8251 0.1412 0.8542; 0.8488 0.3599 0.1445; 0.9092 0.3753 0.3925; 0.8351 0.3920 0.6381; 0.8956 0.3785 0.8965; 0.9182 0.6066 0.1607; 0.8474 0.6272 0.4022; 0.8988 0.6455 0.6502; 0.8598 0.6385 0.9022; 0.8389 0.8479 0.1804; 0.9015 0.8701 0.4235; 0.8421 0.8925 0.6787; 0.9247 0.8830 0.9362"}}, "notes_on_the_results": {"doubts": ["The cell that is listed as the monoclinic phase is strongly distorted, and lies 29% of the way to the tetragonal phase."]}, "run_times": ["one phase's search with PET-MAD, and its r²SCAN+rVV10 relaxations in our DFT code, 5 runs (96 atoms): 183 to 494 s each on 4 vCPUs (AMD EPYC).", "one phase's search with PET-MAD, and its r²SCAN+rVV10 relaxations in our DFT code, 5 runs (96 atoms): 164 to 602 s each on 8 vCPUs (AMD EPYC).", "tighter r²SCAN+rVV10 relaxations of the phases in our DFT code, 3 runs (96 atoms): 44 to 123 s each on 8 vCPUs (AMD EPYC, Intel Xeon).", "r²SCAN+rVV10 single points in our DFT code, with a search for lower electronic states and Bader charges (96 atoms): 848 s on 8 vCPUs (AMD EPYC).", "the phases, bands and saddle relaxed again in r²SCAN, in our DFT code, with steps from PET-MAD (96 atoms): 438 s on 8 vCPUs (Intel Xeon).", "tighter r²SCAN relaxations of the phases in our DFT code (96 atoms): 170 s on 8 vCPUs (AMD EPYC).", "r²SCAN single points in our DFT code, with a search for lower electronic states (96 atoms): 150 s on 8 vCPUs (AMD EPYC).", "the phases, bands and saddle relaxed again in PBEsol, in our DFT code, with steps from PET-MAD (96 atoms): 185 s on 8 vCPUs (Intel Xeon).", "tighter PBEsol relaxations of the phases in our DFT code (96 atoms): 186 s on 8 vCPUs (Intel Xeon).", "PBEsol single points in our DFT code, with a search for lower electronic states (96 atoms): 38 s on 8 vCPUs (AMD EPYC).", "the phases, bands and saddle relaxed again in LDA, in our DFT code, with steps from PET-MAD (96 atoms): 163 s on 8 vCPUs (Intel Xeon).", "tighter LDA relaxations of the phases in our DFT code (96 atoms): 146 s on 8 vCPUs (Intel Xeon).", "LDA single points in our DFT code, with a search for lower electronic states (96 atoms): 135 s on 8 vCPUs (Intel Xeon).", "HSE06 single points in our DFT code, with a search for lower electronic states (96 atoms): 988 s on 16 vCPUs (Intel Xeon)."]}